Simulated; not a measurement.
{"material": "amorphous Al₀.₉Nb₀.₁O₁.₆ on monolayer MoS₂", "family": "amorphous insulators on monolayer channels", "design": {"channel": "MoS2", "host": "Al", "guest": "Nb", "share": 0.1, "nitrogen": 0}, "what": "one cell of amorphous Al₀.₉Nb₀.₁O₁.₆", "formula": "Al41Nb5O74", "method": "Quenched from the melt with the learned potential PET-MAD, which also gave the vibrations, and relaxed with its cell in r²SCAN (our DFT code). The gap with vibrations is from one snapshot, so its difference from the gap at rest is noisy. A gap is at Γ. It passes over one filled level for every 20 anions, and up to as many empty ones that are spread over fewer than ten atoms. Our DFT code is version 0.2.0, and VASP is version 6.6.1, in our patched build r10. PET-MAD gives forces in two ways, as the gradient of its energy and by a quicker direct prediction, which needn't agree with it. This cell was quenched with the gradient, and the glasses in the method's own check against measurements with the direct forces. The optical permittivity is from r²SCAN in VASP.", "check_against_measurements": {"summary": "This method failed its check, against 20 barriers for holes by photoemission on MoS₂ and WS₂ of one or more layers. A change of insulator was 1.31 eV off (root mean square), where 0.5 was allowed and predicting no change gives 1.28. The values were 1.0 eV off, and the worst, one each of TiO₂ and ZnO, 2.5 eV. Three changes of channel on silica were 0.95 eV off, against 0.57. Six conduction edges by internal photoemission were from 0.4 eV too low to 1.4 eV too high. These figures are from before hydrogen was tethered to the anions in the melt. The channel's gap, which the barrier for electrons subtracts, is unchecked, as are the density, the permittivity and the bonds.", "properties": {}}, "caveats": ["By our own rule, a cell is partly crystallised if its cations' strongest Bragg peak is over half a perfect crystal's. Glassy ones have 0.15 to 0.4 of it, and some lie between.", "The hybrid's gaps of these glasses can miss those of real films by about 2 eV either way. Silica's is 9.9 eV against a measured 8.9 (Afanas'ev and Stesmans, 2000)."], "quench_ps": 13.8, "partly_crystallised": false, "density_g_cm3": 3.222, "optical_permittivity_zz": 2.908, "gap_ev": {"r2scan": 4.393, "hse06": 5.529, "dielectric_dependent_pbe0": 7.223, "dielectric_dependent_pbe0_with_vibrations": 7.025}, "cations": {"Al": {"anions_around": 4.463, "median_bond_angstrom": 1.796}, "Nb": {"anions_around": 5.4, "median_bond_angstrom": 1.928}}, "largest_force_left_ev_angstrom": 0.024, "structure_from_learned_potential": {"lattice_angstrom": [[11.253, 0.0, 0.0], [0.0, 11.253, 0.0], [0.0, 0.0, 11.253]], "sites_fractional": [["Al", 0.6266, 0.3772, 0.0563], ["O", 0.08, 0.2729, 0.8543], ["Al", 0.8299, 0.5963, 0.4346], ["O", 0.6474, 0.1009, 0.6398], ["O", 0.5799, 0.7012, 0.2096], ["O", 0.3521, 0.3117, 0.935], ["O", 0.8005, 0.5153, 0.3017], ["Al", 0.496, 0.7022, 0.6322], ["O", 0.8034, 0.1029, 0.3577], ["Al", 0.3113, 0.6332, 0.2182], ["O", 0.7168, 0.3349, 0.9244], ["Nb", 0.1053, 0.1669, 0.2524], ["O", 0.5382, 0.4794, 0.9606], ["O", 0.7366, 0.9296, 0.8286], ["Al", 0.7592, 0.8694, 0.3854], ["O", 0.1937, 0.4436, 0.0046], ["O", 0.7536, 0.5345, 0.7975], ["O", 0.0278, 0.8203, 0.2551], ["O", 0.1894, 0.9312, 0.9712], ["O", 0.572, 0.8597, 0.6424], ["O", 0.6847, 0.274, 0.3208], ["O", 0.8425, 0.6752, 0.1322], ["O", 0.3827, 0.7744, 0.9728], ["O", 0.5305, 0.6735, 0.7845], ["O", 0.8838, 0.3596, 0.7433], ["Al", 0.6862, 0.9942, 0.1623], ["Al", 0.5403, 0.2268, 0.6263], ["O", 0.3458, 0.5449, 0.8314], ["Al", 0.8035, 0.224, 0.2216], ["Al", 0.965, 0.7728, 0.1182], ["Al", 0.8582, 0.5061, 0.1456], ["O", 0.5861, 0.5091, 0.4078], ["Al", 0.9077, 0.4938, 0.8343], ["O", 0.1344, 0.7169, 0.6163], ["O", 0.4059, 0.0284, 0.0735], ["O", 0.2751, 0.1165, 0.8781], ["Al", 0.2495, 0.0526, 0.0547], ["Al", 0.356, 0.4678, 0.9682], ["O", 0.8118, 0.5094, 0.5548], ["O", 0.085, 0.2665, 0.6137], ["O", 0.5632, 0.1485, 0.8564], ["Al", 0.3799, 0.236, 0.4028], ["Al", 0.3153, 0.0627, 0.5907], ["O", 0.959, 0.2121, 0.2034], ["Al", 0.4334, 0.5065, 0.4491], ["O", 0.9744, 0.6563, 0.4572], ["O", 0.3434, 0.3829, 0.4453], ["O", 0.9112, 0.1116, 0.6089], ["Al", 0.0826, 0.5632, 0.5833], ["O", 0.7622, 0.8761, 0.2275], ["Al", 0.0792, 0.7107, 0.7642], ["O", 0.2164, 0.9644, 0.6717], ["O", 0.5106, 0.7437, 0.4771], ["O", 0.203, 0.7327, 0.8545], ["Al", 0.1795, 0.8718, 0.2701], ["Al", 0.0148, 0.7983, 0.4156], ["Al", 0.0848, 0.5316, 0.0736], ["Al", 0.7554, 0.4288, 0.6677], ["Al", 0.7013, 0.76, 0.1226], ["Al", 0.6255, 0.5869, 0.8704], ["O", 0.9403, 0.5082, 0.9864], ["O", 0.8988, 0.9003, 0.4538], ["Al", 0.4722, 0.903, 0.9967], ["Al", 0.4021, 0.2028, 0.8244], ["Al", 0.1937, 0.3426, 0.522], ["O", 0.7278, 0.7175, 0.407], ["O", 0.3719, 0.2028, 0.2553], ["O", 0.6387, 0.9617, 0.4319], ["O", 0.1826, 0.5549, 0.2276], ["O", 0.368, 0.9412, 0.5044], ["O", 0.6381, 0.3415, 0.6424], ["O", 0.4144, 0.3164, 0.7081], ["O", 0.3799, 0.5728, 0.0898], ["O", 0.9168, 0.891, 0.0199], ["O", 0.84, 0.1284, 0.8585], ["O", 0.215, 0.4644, 0.6318], ["O", 0.1696, 0.8408, 0.4277], ["O", 0.2674, 0.7814, 0.1769], ["O", 0.1932, 0.0117, 0.2048], ["Al", 0.1006, 0.4541, 0.3091], ["O", 0.5644, 0.2353, 0.069], ["Nb", 0.7048, 0.1795, 0.9417], ["Al", 0.9168, 0.0617, 0.4626], ["Al", 0.5756, 0.663, 0.361], ["O", 0.3549, 0.7606, 0.672], ["O", 0.9988, 0.463, 0.1926], ["Nb", 0.5979, 0.987, 0.7472], ["Nb", 0.9833, 0.217, 0.7271], ["O", 0.7633, 0.1162, 0.1002], ["O", 0.2705, 0.1847, 0.5057], ["O", 0.401, 0.6131, 0.3399], ["O", 0.4308, 0.1048, 0.687], ["O", 0.5808, 0.0697, 0.2469], ["O", 0.0514, 0.083, 0.3847], ["O", 0.7744, 0.3667, 0.1353], ["O", 0.4745, 0.9378, 0.8479], ["O", 0.1746, 0.1896, 0.0801], ["Al", 0.5359, 0.5909, 0.0981], ["Al", 0.3569, 0.4633, 0.6967], ["O", 0.6473, 0.664, 0.0053], ["O", 0.6175, 0.8966, 0.0603], ["Al", 0.643, 0.1273, 0.3865], ["O", 0.0859, 0.6941, 0.051], ["Al", 0.2467, 0.8308, 0.5768], ["O", 0.9676, 0.817, 0.7899], ["Al", 0.2218, 0.7786, 0.0097], ["Al", 0.6705, 0.4271, 0.3036], ["Al", 0.4747, 0.1458, 0.1602], ["Al", 0.3639, 0.7062, 0.8239], ["O", 0.5804, 0.4643, 0.1789], ["O", 0.1562, 0.3061, 0.3246], ["O", 0.5168, 0.1898, 0.4682], ["O", 0.0363, 0.0453, 0.8131], ["O", 0.0113, 0.5707, 0.7382], ["Al", 0.1932, 0.2885, 0.9586], ["Nb", 0.903, 0.9469, 0.8655], ["O", 0.0883, 0.4596, 0.4626], ["Al", 0.5164, 0.8968, 0.4991], ["Al", 0.1864, 0.0001, 0.8235], ["O", 0.4458, 0.5511, 0.5984]]}, "structure_after_r2scan": {"lattice_angstrom": [[11.271, 0.157, -0.099], [0.157, 11.254, 0.122], [-0.099, 0.122, 11.196]], "sites_fractional": [["Al", 0.6258, 0.3766, 0.0582], ["O", 0.0746, 0.2744, 0.8578], ["Al", 0.8314, 0.5936, 0.4329], ["O", 0.6465, 0.0995, 0.6436], ["O", 0.5788, 0.7001, 0.2095], ["O", 0.3524, 0.3116, 0.9345], ["O", 0.7997, 0.5146, 0.3002], ["Al", 0.4942, 0.7026, 0.6325], ["O", 0.8041, 0.0983, 0.3547], ["Al", 0.3098, 0.6293, 0.2181], ["O", 0.7132, 0.3349, 0.923], ["Nb", 0.1044, 0.165, 0.2523], ["O", 0.5377, 0.4814, 0.9613], ["O", 0.7358, 0.9337, 0.8354], ["Al", 0.7608, 0.8677, 0.389], ["O", 0.1925, 0.4435, 0.0026], ["O", 0.7517, 0.5355, 0.7945], ["O", 0.0283, 0.8163, 0.257], ["O", 0.1925, 0.9334, 0.9711], ["O", 0.57, 0.8595, 0.6446], ["O", 0.6865, 0.2737, 0.321], ["O", 0.8444, 0.676, 0.1315], ["O", 0.384, 0.7738, 0.9741], ["O", 0.5283, 0.6738, 0.7864], ["O", 0.8829, 0.3608, 0.7429], ["Al", 0.6874, 0.9929, 0.1617], ["Al", 0.5408, 0.2275, 0.6248], ["O", 0.345, 0.5464, 0.8317], ["Al", 0.8025, 0.221, 0.2207], ["Al", 0.9654, 0.7718, 0.1189], ["Al", 0.8575, 0.5054, 0.1434], ["O", 0.5881, 0.5092, 0.4105], ["Al", 0.9082, 0.4941, 0.8307], ["O", 0.1305, 0.7206, 0.6149], ["O", 0.4055, 0.0288, 0.0743], ["O", 0.2728, 0.1214, 0.8731], ["Al", 0.2485, 0.0512, 0.0581], ["Al", 0.3532, 0.4667, 0.9697], ["O", 0.8125, 0.5051, 0.5529], ["O", 0.0922, 0.2652, 0.6198], ["O", 0.5606, 0.1468, 0.8587], ["Al", 0.3786, 0.2401, 0.3989], ["Al", 0.3159, 0.0637, 0.5898], ["O", 0.9573, 0.2111, 0.2015], ["Al", 0.436, 0.5061, 0.4506], ["O", 0.9751, 0.6524, 0.4584], ["O", 0.344, 0.3864, 0.4449], ["O", 0.9133, 0.1169, 0.6052], ["Al", 0.081, 0.5642, 0.5809], ["O", 0.7623, 0.8722, 0.2301], ["Al", 0.0774, 0.7111, 0.7635], ["O", 0.2169, 0.9677, 0.67], ["O", 0.5113, 0.7462, 0.4774], ["O", 0.2025, 0.7357, 0.8534], ["Al", 0.1783, 0.8679, 0.2701], ["Al", 0.0181, 0.7947, 0.4197], ["Al", 0.0834, 0.5312, 0.0721], ["Al", 0.7522, 0.4289, 0.6667], ["Al", 0.7004, 0.7578, 0.1245], ["Al", 0.6264, 0.5856, 0.8724], ["O", 0.9388, 0.5099, 0.9839], ["O", 0.9016, 0.8975, 0.4572], ["Al", 0.4707, 0.9025, 0.9977], ["Al", 0.4013, 0.2026, 0.8236], ["Al", 0.1976, 0.3435, 0.5294], ["O", 0.7277, 0.7163, 0.4093], ["O", 0.3731, 0.2059, 0.2519], ["O", 0.6406, 0.9616, 0.4352], ["O", 0.1841, 0.551, 0.2274], ["O", 0.3675, 0.9448, 0.5026], ["O", 0.638, 0.3403, 0.642], ["O", 0.4157, 0.3173, 0.7069], ["O", 0.3776, 0.5706, 0.0899], ["O", 0.9221, 0.8963, 0.0218], ["O", 0.8398, 0.1302, 0.8553], ["O", 0.216, 0.4674, 0.6337], ["O", 0.1716, 0.8382, 0.4276], ["O", 0.2651, 0.7787, 0.1757], ["O", 0.1925, 0.0087, 0.2061], ["Al", 0.103, 0.4514, 0.3088], ["O", 0.5651, 0.236, 0.0686], ["Nb", 0.7047, 0.1798, 0.9388], ["Al", 0.9195, 0.0593, 0.4619], ["Al", 0.5747, 0.6643, 0.3627], ["O", 0.3531, 0.7609, 0.6713], ["O", 0.9995, 0.4643, 0.1921], ["Nb", 0.5936, 0.9855, 0.7488], ["Nb", 0.9843, 0.2174, 0.727], ["O", 0.764, 0.1137, 0.0991], ["O", 0.2728, 0.1895, 0.5046], ["O", 0.4014, 0.6157, 0.3414], ["O", 0.4317, 0.105, 0.6858], ["O", 0.5829, 0.0697, 0.2454], ["O", 0.054, 0.0803, 0.3869], ["O", 0.7748, 0.3676, 0.1338], ["O", 0.4697, 0.9391, 0.8484], ["O", 0.1751, 0.1892, 0.0799], ["Al", 0.5338, 0.5915, 0.0977], ["Al", 0.3584, 0.4659, 0.6984], ["O", 0.6484, 0.6604, 0.0077], ["O", 0.6173, 0.8959, 0.0609], ["Al", 0.6437, 0.1268, 0.3852], ["O", 0.0856, 0.6943, 0.0489], ["Al", 0.2442, 0.8336, 0.5771], ["O", 0.9646, 0.8184, 0.7901], ["Al", 0.2216, 0.7784, 0.0092], ["Al", 0.6717, 0.4276, 0.3063], ["Al", 0.4741, 0.1473, 0.1571], ["Al", 0.3639, 0.7069, 0.8251], ["O", 0.5783, 0.4625, 0.1809], ["O", 0.1581, 0.3026, 0.3189], ["O", 0.5178, 0.1918, 0.4657], ["O", 0.0366, 0.0456, 0.8112], ["O", 0.0109, 0.5722, 0.7362], ["Al", 0.1938, 0.2884, 0.9567], ["Nb", 0.9037, 0.9495, 0.8653], ["O", 0.0895, 0.4561, 0.4626], ["Al", 0.5165, 0.8991, 0.4983], ["Al", 0.1885, 0.0031, 0.8223], ["O", 0.4462, 0.552, 0.5995]]}, "run_times": ["r²SCAN and HSE06 on the channel in our DFT code, 2 runs (3 to 12 atoms): 8 to 30 s each on 16 vCPUs (AMD EPYC, Intel Xeon).", "melt and quench of the film with PET-MAD, 16 runs (142 atoms): 1,192 to 1,710 s each on 4 vCPUs (Intel Xeon).", "relaxation of the sheet on the film with PET-MAD and D3, 16 runs (178 atoms): 500 to 867 s each on 4 vCPUs (AMD EPYC).", "r²SCAN+rVV10 relaxation of the stack in our DFT code, 16 runs (178 atoms): 46 to 135 s each on 16 vCPUs (AMD EPYC, Intel Xeon).", "melt, quench and vibrations of the glass with PET-MAD, on its energy's gradient, 6 runs (120 atoms): 4,209 to 6,207 s each on 4 vCPUs (AMD EPYC).", "r²SCAN relaxation of the glass in our DFT code, 6 runs (120 atoms): 85 to 287 s each on 16 vCPUs (AMD EPYC, Intel Xeon).", "levels of the glass in our DFT code, once with HSE06 and twice with dielectric-dependent PBE0, 6 runs (120 atoms): 135 to 245 s each on 16 vCPUs (AMD EPYC)."]}